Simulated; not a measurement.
{"series": "recombinative desorption, as the reaction changes (crystal: Si₀.₅Ge₀.₅; face: (001)-2×1; cover of the other sites: none; site: the two atoms of one dimer; strain: that of growth on Si)", "what_changes": "the reaction", "about": "These values are gathered from the members' own records, and the series may have further members that aren't given here. A pair of members is compared in the methods that have both. The methods disagree on it if two put it in opposite orders, each by more than any stated margin, and it's otherwise too close to tell if one is within that margin. Signs are counted likewise. A percentage is null where the mean size is within the margin. Agreement between methods doesn't show that they're right.", "quantities": [{"quantity": "the reaction energy, in eV", "methods_and_checks": ["Plane-wave PAW DFT on slabs in the DFT code, with no zero-point terms. A learned potential proposed the structures, r²SCAN+rVV10 converged them, and any other method is a single point on those. This sort of step missed our check against measurements. Against 6 measured barriers to the desorption of H₂ from Si, Ge and diamond, and of HCl and HBr from Ge, with zero-point terms added and the lowest of our mechanisms for each, r²SCAN+rVV10 was off by 0.33 eV on average (15% of their mean size), and too high in 4. On the same structures the error was 0.34 eV (15%) in HSE06-D3(BJ), 0.43 eV (19%) in rev-vdW-DF2, 0.49 eV (21%) in RPBE. Of 8 differences over 0.3 eV between those cases, r²SCAN+rVV10 had the right sign in 8, and was off by 0.63 eV (39%) on average. Most of the references rest on desorption peaks with an assumed prefactor, and are uncertain by about 15%. The largest misses, on diamond, are each for one mechanism. RPBE has no dispersion term, so can put a state that dispersion binds, as it does a large adsorbed molecule, far too high. The methods' agreement is therefore also counted without it."], "members": [{"member": "Cl* + H* → HCl(g), at the two atoms of one dimer (Si–Cl and Si–H)", "r²SCAN+rVV10": 2.83, "HSE06-D3(BJ)": 2.75, "rev-vdW-DF2": 2.52, "RPBE": 2.2}, {"member": "H* + H* → H₂(g), at the two atoms of one dimer (Si–H and Si–H)", "r²SCAN+rVV10": 2.0, "HSE06-D3(BJ)": 1.94, "rev-vdW-DF2": 1.68, "RPBE": 1.53}], "agreement": {"margin": 0.03, "all methods but RPBE": {"on_each_member's_sign": {"agree": 2, "disagree": 0}, "on_each_pair's_order": {"agree": 1, "disagree": 0}}, "all methods": {"on_each_member's_sign": {"agree": 2, "disagree": 0}, "on_each_pair's_order": {"agree": 1, "disagree": 0}}, "HSE06-D3(BJ) against r²SCAN+rVV10": {"on_each_member's_sign": {"agree": 2, "disagree": 0}, "on_each_pair's_order": {"agree": 1, "disagree": 0}, "mean_difference": -0.07, "mean_absolute_difference_as_percent_of_the_mean_size": 2.9, "mean_absolute_difference_in_changes_between_members_as_percent_of_their_mean_size": 2.4}, "rev-vdW-DF2 against r²SCAN+rVV10": {"on_each_member's_sign": {"agree": 2, "disagree": 0}, "on_each_pair's_order": {"agree": 1, "disagree": 0}, "mean_difference": -0.315, "mean_absolute_difference_as_percent_of_the_mean_size": 13.0, "mean_absolute_difference_in_changes_between_members_as_percent_of_their_mean_size": 1.2}, "RPBE against r²SCAN+rVV10": {"on_each_member's_sign": {"agree": 2, "disagree": 0}, "on_each_pair's_order": {"agree": 1, "disagree": 0}, "mean_difference": -0.55, "mean_absolute_difference_as_percent_of_the_mean_size": 22.8, "mean_absolute_difference_in_changes_between_members_as_percent_of_their_mean_size": 19.3}}}]}